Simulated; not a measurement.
{"title": "Ir dissolved in Au", "series": ["Guests in Au, on the host's site", "Ir in elemental metals, on the host's site"], "method": "Plane-wave PAW DFT in our DFT code, in a neutral periodic cell of the ideal crystal, of fixed size, at 0 K, with no zero-point energy or spin–orbit coupling. The learned potential PET-MAD-S 1.6 proposed starting structures, and gives none of the values. r²SCAN relaxed them with quicker settings: a 2×2×2 k-mesh, a smearing of 0.2 eV, coarser grids, larger cores for a host's late metals, and plane waves that fade out around 390 eV. r²SCAN's energies are single points at those structures, on a 6×6×6 mesh (interpolated from a coarser one) with that cutoff at 570 eV and a search for lower electronic and magnetic states, and are extrapolated from a smearing of 0.1 eV to none. PBEsol, RPBE and optB86b-vdW gave single points on the coarse mesh, with spin only where r²SCAN has moments and with those structures stretched to each one's own lattice, and take r²SCAN's correction for the mesh.", "definitions": "A solution energy is that of putting one guest atom in the crystal, and is positive where that costs energy. The guest comes from face-centred cubic Ir. A removed host atom joins the host. A relaxation volume is by how much the defect would swell a free crystal, from the cell's pressure. The strain energy is roughly what that swelling would take off the solution energy, and hasn't been taken off. A route's highest saddle includes the making of any vacancy, and so is its activation energy in equilibrium, along its easiest direction. Routes and sites that aren't listed aren't compared, and may be lower.", "known_errors": "These solution energies haven't been checked against measurements. In metals, solutes' activation energies by vacancies were on average 6% off the measured ones, and their differences 74%. That misses our mark for the differences. In tests, a final mesh 1.6 times as dense moved 9 solution energies by 0.03 eV on average (0.9% of their size, and 0.06 eV at most). Cells of twice the size moved 15 solution energies by 0.05 eV on average (1.4% of their size, and 0.19 eV at most). VASP in our DFT code's place moved 9 solution energies by 0.01 eV on average (0.3% of their size, and 0.03 eV at most).", "host": {"name": "Au", "structure": "face-centred cubic", "space_group": "Fm-3m (225)", "r²SCAN lattice constants, Å": [4.125, 4.125, 4.125], "r²SCAN bulk modulus, GPa": 154, "supercell": "108 sites, at least 12.37 Å from their images"}, "sites": {"on the Au site": {"solution energy, eV": {"r²SCAN": 1.28, "PBEsol": 1.18, "RPBE": 1.23, "optB86b-vdW": 1.17}, "agreement": "r²SCAN, PBEsol, RPBE and optB86b-vdW put it from 1.17 to 1.28 eV, a spread of 9% of r²SCAN's value.", "in r²SCAN": {"guest's nearest atoms' distances, Å": {"Au": [2.88, 2.88, 2.88, 2.88, 2.88, 2.88, 2.88, 2.88, 2.88, 2.88, 2.88, 2.88]}, "guest's Bader charge, e": 0.01, "guest's Bader volume, Å³": 17.2, "guest's moment, μB": 0.0, "relaxation volume, Å³": -3.4, "those distances in the perfect crystal, Å": {"Au": [2.92, 2.92, 2.92, 2.92, 2.92, 2.92, 2.92, 2.92, 2.92, 2.92, 2.92, 2.92]}, "guest's distance from the site, Å": 0.0, "largest move of a host atom, Å": 0.04, "strain energy of the fixed cell, eV": 0.0, "atoms around the guest (x y z from it, Å)": "Au -2.03 -2.03 0.00; Au -2.03 0.00 -2.03; Au -2.03 2.04 0.00; Au -2.03 0.00 2.04; Au 0.00 -2.03 -2.03; Au 2.04 -2.03 0.00; Au 0.00 -2.03 2.04; Au 0.00 2.04 -2.03; Au 2.04 0.00 -2.03; Au 0.00 2.04 2.04; Au 2.04 0.00 2.03; Au 2.04 2.03 0.00"}}}, "compared": {"each route's highest saddle over the guest on its lowest site, eV": {"by vacancies": {"r²SCAN": 1.91, "PBEsol": 2.37, "RPBE": 1.7, "optB86b-vdW": 2.14}}}, "run_times": ["r²SCAN relaxation of the perfect supercell, in our DFT code (108 atoms): 112 s on 16 vCPUs (AMD EPYC).", "r²SCAN single points at the full cutoff, on the fine mesh with a search for lower electronic states, and on the coarse mesh, in our DFT code, 2 runs (108 atoms): 50 to 57 s each on one H100.", "single points in PBEsol, RPBE, optB86b-vdW, in our DFT code, 2 runs (108 atoms): 12 to 21 s each on one H100.", "relaxations of a reference crystal or molecule in each functional, in our DFT code, 4 runs (1 atoms): 8 to 31 s each on 8 vCPUs (AMD EPYC, Intel Xeon).", "a search for single sites' forms with the learned potential PET-MAD-S 1.6, which only proposes structures (108 atoms): 83 s on 4 vCPUs (AMD EPYC).", "r²SCAN relaxations of one site, in our DFT code (108 atoms): 367 s on 8 vCPUs (AMD EPYC 9755)."]}